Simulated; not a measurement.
{"formula": "Sc4Pt3Ge", "space_group": "R-3m", "property": "electric field gradients and quadrupole couplings", "method": {"name": "r²SCAN", "program": "dft", "known_error": "These runs use's own PAW data, which differ from the ground state's."}, "notes": ["The gradients are for atoms at rest. Vzz is the tensor's principal value of largest size. A coupling is the size of eQVzz/h, for the isotope's tabulated quadrupole moment Q (Stone, IAEA, INDC(NDS)-0833, 2021). A site's number counts its element's sites in the structure's order.", "Spin–orbit coupling is left out, which can move the gradients at and beside Pt. In our tests it moved some heavy elements' by next to nothing, and Bi's in Bi₂Se₃ by over half."], "caution": "Some of these results are doubtful; see the notes after them.", "structure": {"cell": {"a": 4.669, "c": 22.881}, "sites": [["Sc", "6c", 0, 0, 0.1224], ["Sc", "6c", 0, 0, 0.3731], ["Pt", "3a", 0, 0, 0], ["Pt", "6c", 0, 0, 0.2456], ["Ge", "3b", 0, 0, 0.5]], "relaxed_in": "r²SCAN", "starting_structure": "a calculated one from the Alexandria database"}, "values": {"sites": {"Sc1": {"Vzz_1e21_V_per_m2": -1.05, "asymmetry": 0.0, "isotope": "45Sc", "quadrupole_coupling_size_MHz": 5.6, "highest_NQR_line_MHz": 1.2}, "Sc2": {"Vzz_1e21_V_per_m2": 0.87, "asymmetry": 0.0, "isotope": "45Sc", "quadrupole_coupling_size_MHz": 4.64, "highest_NQR_line_MHz": 0.995}, "Pt1": {"Vzz_1e21_V_per_m2": -0.57, "asymmetry": 0.0, "Vzz_axis": "along c (towards a neighbouring Sc)"}, "Pt2": {"Vzz_1e21_V_per_m2": 0.44, "asymmetry": 0.0, "Vzz_axis": "along c (towards a neighbouring Sc)"}, "Ge": {"Vzz_1e21_V_per_m2": -2.12, "asymmetry": 0.0, "isotope": "73Ge", "quadrupole_coupling_size_MHz": 10.0, "highest_NQR_line_MHz": 1.67}}}, "ground_state": {"method": "r²SCAN", "program": "dft", "energy_above_hull_meV_per_atom": 83, "magnetic_order": "none"}, "notes_on_the_results": {"notes": ["At Pt2, a coarser mesh of k-points changes the gradient by 10%.", "By Löwdin's projections in the DFT code, Pt1's d orbitals hold 9.05 electrons, and dxy + dx²−y² − (dxz + dyz)/2 − dz² is 0.00, with z along the axis of Vzz; Pt2's d orbitals hold 9.05 electrons, and dxy + dx²−y² − (dxz + dyz)/2 − dz² is 0.00, with z along the axis of Vzz. These counts move charge from anions to cations, so they compare only between sites with like neighbours, and to about 0.03 electron. A positive imbalance makes Vzz more positive, but uneven p orbitals, which aren't counted, often outweigh it.", "The gradient at Pt1 and Pt2 is what is left of large parts that cancel.", "At Sc1, Sc2 and Ge, a coarser mesh of k-points may change the gradient by up to a quarter, or by 0.04 × 10²¹ V/m² where it is small.", "We haven't compared a gradient at Pt1 and Pt2 with measurement, so the known error doesn't cover it."]}, "run_times": {"this_property": ["r²SCAN single point with electric field gradients (8 atoms, 2,916 k-points): 44 s on 4 vCPUs (Intel Xeon).", "r²SCAN single point with electric field gradients on a coarser k-mesh as a check (8 atoms, 1,372 k-points): 67 s on 4 vCPUs (Intel Xeon).", "r²SCAN single point (8 atoms, 784 k-points): 25 s on 4 vCPUs (AMD EPYC).", "Together these used 9.1 vCPU-minutes."]}}